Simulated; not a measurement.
{"formula": "NaTcMnAs2", "space_group": "I-4m2", "property": "magnetic ground state among collinear orders", "method": {"name": "r²SCAN", "program": "dft", "known_error": "On metals of V to Ni other than oxides and halides in our tests, it told rightly whether a magnet has a net moment or is an antiferromagnet in 82 of 96, made strong magnets' net moments 14% too large on average, and gave moments to 13 of 22 that have no magnetic order. Its competing phases and elements may have used any of our builds. Put on one zero, their energies agreed within 0.13 meV per atom in nine of ten, but about one magnetic run in fifty ended in another state."}, "notes": ["The moments are spins alone, and a site's is that within a sphere whose radius is about 0.4 of its atom's shortest bond.", "Moments that are too large can reverse the polarisation's sign, as they do in iron.", "In our tests r²SCAN made most magnetic metals' net moments too large, a few by over half. A weak moment can be several times too large, and even a large one may not be real."], "caution": "Some of these results are doubtful; see the notes after them.", "values": {"magnetic_order": "ferromagnetic", "kind_of_order_is_decided_in_this_method": false, "net_moment_μB_per_formula_unit": 3.32, "magnetisation_T": 0.4, "site_moments_μB": {"Tc": 0.06, "Mn": 3.38, "As": -0.08}, "spin_polarisation_at_fermi_level_percent": -33, "list_of_orders": [{"order": "parallel spins", "energy_meV_per_magnetic_atom": 0}, {"order": "spins opposed in none of the Mn–Mn pairs at 3.94 Å and all at 6.84 Å", "energy_meV_per_magnetic_atom": 4.7}, {"order": "spins opposed in 1/4 of the Mn–Mn pairs at 3.94 Å and 1/4 at 6.84 Å", "energy_meV_per_magnetic_atom": 66}, {"order": "spins opposed in half of the Mn–Mn pairs at 3.94 Å and half at 6.84 Å", "energy_meV_per_magnetic_atom": 115}, {"order": "spins opposed in all of the Mn–Mn pairs at 3.94 Å and half at 6.84 Å", "energy_meV_per_magnetic_atom": 320}]}, "structure": {"cell": {"a": 3.938, "c": 12.502}, "sites": [["Na", "2a", 0, 0, 0], ["Tc", "2c", 0, 0.5, 0.25], ["Mn", "2d", 0, 0.5, 0.75], ["As", "4e", 0, 0, 0.3684]], "relaxed_in": "r²SCAN", "starting_structure": "a calculated one from the Alexandria database"}, "ground_state": {"method": "r²SCAN", "program": "dft", "energy_above_hull_meV_per_atom": 122}, "notes_on_the_results": {"notes": ["By their coarse meshes of k-points, the list's energies can be several meV off.", "The polarisation is averaged over about 0.1 eV, and is negative since it favours the minority spin.", "The magnetic order is undecided, since the lowest states are too close to rank with confidence. One of them has opposed spins and no net moment, and the values are for another.", "This is the lowest state found from five collinear starts. The list's distances and energies, per Mn, are from rougher runs with fewer k-points, on the structure relaxed from parallel spins. With the two compared states relaxed and with the full k-points, the best other state lies 2.1 meV per Mn higher."]}}